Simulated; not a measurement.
{"film": "amorphous In–Ga–Zn oxide (In:Ga:Zn = 2:1:3)", "defect": "one added H", "method": "Plane-wave PAW DFT in VASP 6.6.1, with the potentials In_d, Ga_d_GW, Zn, O and H, at 450 eV, in a periodic amorphous cell of about 72 metal atoms, made self-consistent at the one k-point (¼, ¼, ¼). Each run begins with a rough one in PBEsol, which in a charged cell gives a BRMIX warning, as it starts from neutral atoms. Every run is a single point at a structure that r²SCAN relaxed in our DFT code, in a cell that a learned potential had quenched. A defect's structure is a minimum from a search about one site. It needn't be the lowest there, nor its charge the stable one. The cell has one defect for about 100 O, and a uniform background cancels any charge. Its O are matched to the perfect film's by the least movement, which also names any vacant site, and a distance from the defect is from the nearest of that site and its H. The O K edge is the absorption of X-rays by one O's 1s electron, in the dipole approximation, as the mean of three polarisations. The cell is made self-consistent, without spin, with a whole 1s electron or half of one taken from that O and from the cell, in the meta-GGA r²SCAN or LAK. With that density held, the empty levels are found at four special k-points. A line's energy is its level, plus the cost in total energy of the whole hole in the same functional, plus one constant for each method, which puts crystalline ZnO's highest peak at 537.6 eV, the median of seven published spectra, which span 1.1 eV. Lines are Gaussians, 1 eV wide at half height, and there are no vibrations or excitations of a second electron. Everything is for 528 to 548 eV. The edge is where the cross-section first reaches 0.25 Mb, the mean energy is weighted by it, and a peak is a maximum that stands out by 3% of the highest. An initial-state shift is the depth of r²SCAN's 1s level with no hole, less the mean in the perfect cell. For that, the levels of the half of the atoms that lie furthest from the defect are aligned with the perfect cell's. The O is the hydroxyl's, or at a vacancy the one within 4 Å whose level the vacancy changes most, up or down. It's compared with the O at the same site of the perfect film. A film's spectrum would be the mean over all its O. The initial-state shifts aren't corrected for the charged defect's periodic images or background. In, Ga and Zn count as bonded to O within 2.65, 2.35 and 2.5 Å, and to H within 2.45, 2.2 and 2.25, and H to O within 1.3.", "film's_making": "The film is modelled by 7 cubic, periodic and stoichiometric cells of 162 atoms, with no surface and no hydrogen of their own. A learned potential cooled each from a melt, at 10 K/ps from 1,900 to 700 K, at no pressure. 3 more of this film's cells were dropped for beginning to crystallise. r²SCAN relaxed the cells to zero pressure, though a cube keeps a shear stress of about 1 GPa, and aged them: it put a vacancy (neutral, and +2) or a proton at each O, or a hydride beside each metal atom, relaxed, undid that and relaxed again, and kept any form that was over 0.04 eV lower with no O–O or metal–metal bond. A wider search can still find lower ones. A sputtered or ALD film isn't made so, and its structure may differ.", "known_errors": "At three sites in r²SCAN with a whole hole, a 3×3×3 mesh in place of the four k-points changed the cross-section by 1% on average, and moved the edge and peaks by at most 0.1 eV, though a faint peak can come or go. No larger cell was tried, and no second code has repeated a spectrum.", "lab_check": "Six measured peaks of crystalline β-Ga₂O₃, In₂O₃ and Mg(OH)₂ were compared with our nearest ones. On the scale that we had fixed beforehand, from the highest peaks of ZnO and MgO, r²SCAN's with a whole hole were 1.0 eV off on average, or 30% of the peaks' spacing, which misses our bar of 15%. That matched different peaks of MgO, so after seeing the spectra we set the scale here on ZnO alone. On it the miss is 0.5 eV (15%) with a whole hole in either functional, which is no fresh test. Half a hole does as well on the oxides, but gives no separate first peak in the hydroxide. The heights weren't checked, and we found no measured spectrum of a film like these or of a defect.", "series": "O K edges: added H atoms in amorphous In–Ga–Zn oxide (In:Ga:Zn = 2:1:3)", "cell": {"name": "cell 7, site 115", "atoms_with_no_defect": "In24 Ga12 Zn36 O90", "side_Å": 12.76, "film's_density_g/cm³": 6.06}, "charge": "+1", "hydrogen_is": "a hydroxyl", "atoms_within_4_Å_of_the_defect_or_described_below,_by_their_numbers_in_this_cell,_xyz_in_Å": "H 162: 0.00 0.00 0.00; O 126: 0.51 -0.05 0.83; O 86: 0.25 -1.37 -1.48; Zn 51: 1.26 -1.81 0.21; O 143: -2.16 0.49 0.47; Zn 64: -1.47 1.58 -0.94; Zn 70: -0.93 -0.14 2.22; Zn 67: 1.88 1.44 0.79; O 152: -0.09 1.51 -2.33; O 108: 2.82 1.20 -0.88; Zn 46: -2.94 -1.14 -0.52; O 76: 0.62 2.83 1.34; In 16: -0.34 -0.49 -3.24; Zn 39: 1.86 1.40 -2.56; O 142: 2.92 -1.51 1.15; O 159: 0.33 -3.51 0.29; O 89: -1.75 -1.82 2.52; Zn 55: -1.50 -3.18 1.23; In 17: -1.49 2.89 1.84; Zn 41: 3.68 -0.51 -0.44; In 18: -0.42 -3.29 -1.78; O 132: 0.87 -0.61 3.61; O 123: -2.32 -2.97 -0.63; O 115: -1.06 1.51 3.39; O 122: -1.59 3.55 -0.21; O 82: 2.61 1.38 2.63", "about_this_form": ["The film doesn't go back once this defect is undone, so its changes include a lasting rearrangement."], "O": "atom 126", "is": "a hydroxyl's O", "neighbours_(and_how_many_O_each_metal_has)": "Zn at 2.01 Å (5 O), Zn at 2.01 Å (4 O), Zn at 2.02 Å (4 O); H at 0.971 Å", "from_the_defect_Å": 0.97, "in_the_perfect_film": "Zn at 1.92 Å (4 O), Zn at 1.94 Å (4 O), Zn at 1.97 Å (5 O), Zn at 1.98 Å (4 O)", "moved_from_there_Å": 0.17, "initial-state_shift_in_r²SCAN_eV": 0.67, "of_which_the_change_from_the_perfect_film_eV": 1.19, "absorption_in_the_perfect_film": {"cross-section_in_Mb_at_every_0.5_eV_from_528_eV": {"r²SCAN, whole hole": "0.00 0.00 0.00 0.00 0.00 0.02 0.06 0.13 0.23 0.38 0.55 0.67 0.73 0.70 0.61 0.58 0.69 0.84 0.89 0.90 0.96 0.86 0.77 0.84 0.83 0.74 0.60 0.51 0.50 0.50 0.49 0.47 0.43 0.39 0.39 0.38 0.33 0.31 0.31 0.32 0.32", "r²SCAN, half a hole": "0.00 0.00 0.00 0.01 0.02 0.06 0.11 0.18 0.28 0.40 0.51 0.62 0.70 0.65 0.56 0.61 0.74 0.85 0.92 1.03 1.04 0.90 0.91 0.98 1.01 0.93 0.79 0.70 0.69 0.69 0.68 0.61 0.52 0.49 0.48 0.44 0.40 0.39 0.39 0.38 0.38", "LAK, whole hole": "0.00 0.00 0.00 0.00 0.01 0.02 0.07 0.15 0.25 0.40 0.55 0.65 0.70 0.66 0.58 0.57 0.67 0.81 0.86 0.88 0.92 0.81 0.75 0.81 0.80 0.70 0.57 0.49 0.47 0.48 0.47 0.46 0.41 0.37 0.38 0.36 0.32 0.30 0.31 0.31 0.31"}, "peaks_in_eV_(and_Mb)": {"r²SCAN, whole hole": "534.1 (0.73), 538.0 (0.96), 539.7 (0.85)", "r²SCAN, half a hole": "534.1 (0.70), 537.7 (1.06), 539.9 (1.01)", "LAK, whole hole": "534.0 (0.70), 537.9 (0.92), 539.6 (0.82)"}, "edge_eV": {"r²SCAN, whole hole": 532.07, "r²SCAN, half a hole": 531.87, "LAK, whole hole": 531.98}, "mean_energy_eV": {"r²SCAN, whole hole": 539.0, "r²SCAN, half a hole": 539.32, "LAK, whole hole": 538.96}}, "absorption_with_the_defect": {"cross-section_in_Mb_at_every_0.5_eV_from_528_eV": {"r²SCAN, whole hole": "0.00 0.00 0.00 0.00 0.00 0.00 0.00 0.00 0.01 0.04 0.10 0.21 0.37 0.62 0.89 0.98 0.89 0.77 0.74 0.94 1.22 1.25 1.17 1.06 0.88 0.71 0.66 0.64 0.59 0.53 0.50 0.50 0.51 0.50 0.47 0.48 0.48 0.45 0.42 0.38 0.37", "r²SCAN, half a hole": "0.00 0.00 0.00 0.00 0.00 0.00 0.00 0.01 0.03 0.06 0.11 0.18 0.28 0.42 0.57 0.71 0.73 0.62 0.63 0.87 1.08 1.18 1.30 1.28 1.13 1.04 0.97 0.88 0.76 0.68 0.67 0.69 0.68 0.65 0.63 0.62 0.59 0.54 0.48 0.46 0.47", "LAK, whole hole": "0.00 0.00 0.00 0.00 0.00 0.00 0.00 0.00 0.01 0.04 0.10 0.21 0.37 0.62 0.89 0.98 0.90 0.79 0.75 0.88 1.15 1.22 1.13 1.03 0.87 0.71 0.64 0.62 0.58 0.53 0.49 0.48 0.48 0.48 0.46 0.47 0.47 0.44 0.41 0.38 0.36"}, "peaks_in_eV_(and_Mb)": {"r²SCAN, whole hole": "535.4 (0.98), 538.3 (1.27)", "r²SCAN, half a hole": "535.8 (0.74), 539.2 (1.32)", "LAK, whole hole": "535.4 (0.98), 538.4 (1.23)"}, "edge_eV": {"r²SCAN, whole hole": 533.65, "r²SCAN, half a hole": 533.87, "LAK, whole hole": 533.65}, "mean_energy_eV": {"r²SCAN, whole hole": 539.82, "r²SCAN, half a hole": 540.5, "LAK, whole hole": 539.79}}, "change_from_the_perfect_film_eV": {"edge": {"r²SCAN, whole hole": 1.58, "r²SCAN, half a hole": 1.99, "LAK, whole hole": 1.67}, "mean energy": {"r²SCAN, whole hole": 0.81, "r²SCAN, half a hole": 1.18, "LAK, whole hole": 0.84}}, "run_times": ["r²SCAN ground state, with core levels and field gradients, in VASP, 2 runs (162 to 163 atoms): 465 to 525 s each on 16 vCPUs (AMD EPYC, Intel Xeon).", "r²SCAN single point with a core hole, and its absorption at that density, in VASP, 2 runs (162 to 163 atoms): 1,821 to 2,661 s each on 16 vCPUs (AMD EPYC, Intel Xeon).", "r²SCAN single point with half a core hole, and its absorption at that density, in VASP, 2 runs (162 to 163 atoms): 1,786 to 1,941 s each on 16 vCPUs (AMD EPYC, Intel Xeon).", "LAK single point with a core hole, and its absorption at that density, in VASP, 2 runs (162 to 163 atoms): 1,839 to 2,172 s each on 16 vCPUs (AMD EPYC, Intel Xeon).", "LAK ground state, with core levels and field gradients, in VASP, 2 runs (162 to 163 atoms): 772 to 786 s each on 16 vCPUs (Intel Xeon)."]}